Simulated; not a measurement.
{"material": "amorphous SiO₂/largely crystalline HfO₂ with an oxide layer of 75% La and 25% Sn", "family": "dipole layers between amorphous silica and largely crystalline hafnia", "design": {"dopant": "Sn", "codopant": "La", "share": 75}, "added_cations_1e14_per_cm2": {"La": 5.44, "Sn": 1.81}, "method": "Learned potentials made this structure. NEP89 quenched the two films, and PET-MAD relaxed them, and then, with every mass set to 25 u, melted the middle of the stack at 5000 K, held it at 3200 K for 4.5 ps, cooled it to 1400 K in 9 ps and then to 100 K, and relaxed it. r²SCAN at 500 eV (PAW, Γ point, dipole correction) then relaxed it for up to 12 steps, towards 0.12 eV/Å. Atoms tagged 0 stayed where the potentials put them, and those tagged 2 moved as one body. The undoped stacks' and crystalline oxides' values were calculated beforehand in the DFT code, with the same PAW files. A threshold shift is the vacuum step of a blank, which is the same stack with a layer of HfO₂, less this stack's.", "check_against_measurements": "This method missed its check: for six elements, differences between mean shifts were 0.32 V off, where 0.25 was allowed and predicting no change gives 0.44. That supports a large change's direction, and not its size. The other quantities are unchecked. No measured shift was compared for Sn.", "limits": "There is no silicon channel, gate metal or fixed charge, and the layer was put at the interface by hand. The potentials have no explicit long-range electrostatics. PET-MAD's energies favour large dipoles more than r²SCAN's do, so it probably exaggerates differences between layers. The slab's free faces can set its gap. The melt's height is fixed by an assumed volume for each oxide, which the added thickness mostly repeats.", "note": "This is one small glass. Its step scatters from glass to glass by 0.6 to 1.2 V, depending on the layer, so only the mean of many is a prediction. A state's shares are as the DFT code divides it among the atoms, and another division would give other shares.", "zero_of_the_shifts": "The blank only adds HfO₂ to HfO₂, which should shift nothing, yet its vacuum step lies 0.26 ± 0.05 V from that of the stack with no layer, for an unknown cause. So the zero of these shifts is unsure by about that much, and those from the blank were mostly more negative than the measured ones.", "threshold_shift_of_all_cells_V": {"mean": -0.511, "standard_error": 0.065, "cells": 123, "mean_from_the_stack_with_no_layer": -0.237}, "r2SCAN": {"vacuum_step_hafnia_less_silica_eV": -1.472, "slab_gap_eV": 3.607, "highest_filled_state_shares": {"O": 0.94, "Si": 0.0, "Hf": 0.04, "La": 0.01, "Sn": 0.0}, "lowest_empty_state_shares": {"O": 0.49, "Si": 0.02, "Hf": 0.12, "La": 0.29, "Sn": 0.09}, "threshold_shift_V": -0.352, "largest_force_left_eV_per_angstrom": 0.035, "dopants": {"La": {"effective_coordination_number": 5.49, "oxygen_bond_angstrom": 2.453, "share_of_its_oxygens_on_Si": 0.28, "share_of_its_oxygens_on_Hf": 0.79}, "Sn": {"effective_coordination_number": 4.92, "oxygen_bond_angstrom": 2.018, "share_of_its_oxygens_on_Si": 0.6, "share_of_its_oxygens_on_Hf": 0.4}}, "Si_O_Si_bridges": 42, "oxygens_on_one_Si": 12, "O_O_bonds": 0}, "structure_from_the_learned_potentials": {"cell_angstrom": [10.5, 10.5, 29.0], "elements": "O Si O O O O O O Si Si O O O Si O O O Si O O Si O O O Si Si O Si Si Si Si O O O O O O Si Si O Si O Si O O O O O Si Si O O O Si O O O Si O O Si O Si O O Si Si O O O O O Hf O O O Hf O O O O O O O O O Hf O Hf O O O O O O O Hf O O O O O Hf O Hf O O O Hf O Hf Hf Hf O O O Hf O Hf Hf O O O Hf Hf O Hf O Hf O O Hf O O O Hf O Hf Hf Hf O Hf O O La O O Sn O O O O La La La O La O O Sn O O O O La", "tags": "110000110001111101010001101100011000100010010101110001001001010101101000212111222211222212122122111221111212222212121111211221222122111112122111111111111111111111111", "positions_angstrom": [[9.784, 9.918, 15.651], [0.819, 1.111, 9.227], [7.84, 9.416, 5.573], [8.157, 5.403, 7.362], [1.144, 0.239, 5.82], [3.814, 4.537, 5.56], [4.92, 10.002, 10.212], [6.867, 1.04, 9.567], [5.002, 1.686, 6.095], [2.759, 5.348, 6.523], [5.724, 2.92, 5.35], [1.084, 0.95, 12.474], [3.3, 10.003, 12.216], [1.715, 10.114, 11.757], [5.458, 6.831, 12.447], [3.023, 6.144, 11.896], [7.448, 3.324, 8.871], [9.007, 6.657, 13.218], [1.737, 1.59, 7.942], [4.142, 6.032, 20.181], [8.158, 5.497, 5.735], [0.932, 2.723, 5.622], [3.029, 6.828, 5.942], [9.478, 5.2, 9.526], [9.29, 6.6, 10.363], [9.995, 9.21, 8.625], [9.895, 8.049, 9.845], [1.285, 2.414, 11.779], [6.322, 9.556, 6.139], [4.019, 7.942, 6.557], [8.679, 4.283, 8.413], [5.025, 5.788, 10.009], [9.917, 6.385, 11.895], [1.177, 5.092, 6.422], [6.14, 9.698, 7.757], [0.122, 8.522, 5.577], [3.824, 7.39, 15.433], [4.744, 5.787, 8.419], [5.435, 4.437, 5.804], [9.903, 0.354, 8.675], [4.528, 5.754, 11.588], [5.652, 0.36, 5.479], [0.051, 3.935, 6.2], [4.872, 4.242, 12.156], [9.838, 3.474, 7.594], [5.019, 2.944, 9.922], [8.956, 8.503, 7.613], [1.597, 10.483, 10.15], [0.924, 3.469, 14.595], [6.18, 2.36, 8.972], [4.578, 7.365, 7.994], [5.369, 8.294, 5.725], [9.338, 4.465, 5.246], [4.788, 10.433, 11.793], [8.583, 6.984, 5.335], [2.973, 9.179, 6.467], [0.53, 2.33, 10.307], [1.333, 9.26, 6.424], [5.412, 1.902, 7.641], [1.558, 2.091, 15.211], [9.041, 8.372, 5.991], [7.049, 2.5, 14.473], [1.845, 1.586, 6.322], [7.702, 6.565, 10.651], [5.596, 4.886, 7.366], [4.438, 2.863, 11.425], [6.302, 10.058, 9.313], [3.397, 1.702, 5.913], [5.046, 1.516, 12.118], [3.217, 5.222, 8.106], [0.969, 8.95, 7.98], [6.674, 5.241, 5.105], [6.518, 7.723, 23.468], [3.844, 9.62, 20.265], [10.474, 5.984, 23.842], [1.93, 9.361, 15.552], [7.174, 9.474, 17.828], [9.274, 2.488, 20.214], [2.416, 9.48, 23.889], [5.221, 9.472, 23.838], [2.735, 4.225, 22.065], [0.016, 4.236, 21.878], [4.952, 0.657, 18.371], [6.498, 5.706, 19.06], [2.417, 5.974, 23.883], [7.991, 0.726, 22.077], [6.517, 0.723, 23.465], [7.663, 9.476, 23.895], [0.246, 4.025, 19.788], [0.022, 0.727, 21.881], [8.055, 8.016, 13.159], [10.467, 2.487, 23.832], [2.741, 0.725, 22.074], [10.099, 1.261, 17.705], [5.272, 7.717, 21.88], [7.994, 7.73, 22.084], [4.782, 7.928, 19.517], [4.214, 4.03, 17.846], [7.502, 8.787, 15.799], [5.264, 4.222, 21.872], [2.411, 2.479, 23.884], [7.943, 5.503, 13.675], [6.056, 0.863, 19.987], [9.488, 9.405, 20.334], [2.892, 0.853, 19.329], [0.024, 7.741, 21.889], [0.446, 7.155, 17.211], [7.988, 4.231, 22.072], [3.855, 5.974, 22.355], [7.658, 2.476, 23.883], [9.106, 5.98, 22.368], [1.267, 4.228, 23.462], [5.122, 4.267, 19.58], [5.27, 0.719, 21.877], [1.508, 5.371, 19.164], [5.22, 5.968, 23.834], [8.286, 5.879, 18.37], [1.051, 8.79, 12.289], [8.049, 4.074, 15.131], [9.508, 7.897, 16.127], [5.216, 2.475, 23.831], [5.0, 10.312, 15.584], [9.417, 5.91, 20.11], [1.273, 7.73, 23.472], [1.268, 0.729, 23.466], [6.375, 9.265, 19.727], [3.857, 9.476, 22.36], [7.663, 5.973, 23.893], [9.101, 2.48, 22.358], [2.695, 0.638, 17.317], [10.473, 9.488, 23.853], [3.851, 2.476, 22.354], [4.173, 2.33, 20.257], [1.38, 2.254, 19.673], [7.173, 3.617, 16.888], [3.659, 9.145, 16.529], [8.576, 7.999, 18.079], [6.513, 4.224, 23.46], [10.181, 0.647, 19.746], [9.11, 9.48, 22.372], [2.742, 7.728, 22.077], [8.248, 2.368, 18.097], [1.335, 10.071, 19.372], [8.109, 6.119, 16.267], [1.944, 7.202, 13.576], [7.294, 0.891, 16.767], [3.131, 7.945, 18.242], [6.801, 8.039, 11.573], [6.634, 2.77, 19.389], [9.868, 3.459, 15.122], [2.839, 2.708, 11.416], [10.09, 6.97, 14.395], [0.654, 7.777, 19.573], [2.544, 5.709, 17.176], [6.133, 7.212, 15.012], [5.961, 9.63, 12.617], [5.083, 1.987, 16.424], [9.422, 4.132, 18.198], [5.55, 8.237, 17.548], [0.909, 0.498, 16.245], [7.347, 9.095, 10.031], [7.942, 0.569, 19.123], [0.818, 3.456, 12.93], [1.759, 4.772, 15.075], [7.664, 0.273, 14.532]]}, "structure_after_r2SCAN": {"cell_angstrom": [10.5, 10.5, 29.0], "elements": "O Si O O O O O O Si Si O O O Si O O O Si O O Si O O O Si Si O Si Si Si Si O O O O O O Si Si O Si O Si O O O O O Si Si O O O Si O O O Si O O Si O Si O O Si Si O O O O O Hf O O O Hf O O O O O O O O O Hf O Hf O O O O O O O Hf O O O O O Hf O Hf O O O Hf O Hf Hf Hf O O O Hf O Hf Hf O O O Hf Hf O Hf O Hf O O Hf O O O Hf O Hf Hf Hf O Hf O O La O O Sn O O O O La La La O La O O Sn O O O O La", "tags": "110000110001111101010001101100011000100010010101110001001001010101101000212111222211222212122122111221111212222212121111211221222122111112122111111111111111111111111", "positions_angstrom": [[9.853, 9.809, 15.396], [0.808, 1.11, 9.202], [7.84, 9.416, 5.573], [8.157, 5.403, 7.362], [1.144, 0.239, 5.82], [3.814, 4.537, 5.56], [4.893, 9.991, 10.144], [6.873, 1.038, 9.571], [5.002, 1.686, 6.095], [2.759, 5.348, 6.523], [5.724, 2.92, 5.35], [1.178, 0.978, 12.415], [3.268, 9.844, 12.144], [1.694, 10.104, 11.699], [5.478, 6.765, 12.392], [3.019, 6.142, 11.832], [7.448, 3.324, 8.871], [9.022, 6.578, 13.063], [1.737, 1.59, 7.942], [4.169, 5.908, 19.88], [8.158, 5.497, 5.735], [0.932, 2.723, 5.622], [3.029, 6.828, 5.942], [9.532, 5.186, 9.472], [9.309, 6.592, 10.268], [9.995, 9.21, 8.625], [9.909, 8.061, 9.826], [1.28, 2.433, 11.686], [6.322, 9.556, 6.139], [4.019, 7.942, 6.557], [8.679, 4.283, 8.413], [5.041, 5.757, 9.998], [9.948, 6.335, 11.765], [1.177, 5.092, 6.422], [6.14, 9.698, 7.757], [0.122, 8.522, 5.577], [3.842, 7.318, 15.252], [4.744, 5.787, 8.419], [5.435, 4.437, 5.804], [9.903, 0.354, 8.675], [4.511, 5.706, 11.561], [5.652, 0.36, 5.479], [0.051, 3.935, 6.2], [4.819, 4.194, 12.16], [9.838, 3.474, 7.594], [5.043, 2.937, 9.92], [8.956, 8.503, 7.613], [1.614, 10.495, 10.102], [0.898, 3.444, 14.458], [6.189, 2.354, 8.966], [4.578, 7.365, 7.994], [5.369, 8.294, 5.725], [9.338, 4.465, 5.246], [4.737, 10.358, 11.735], [8.583, 6.984, 5.335], [2.973, 9.179, 6.467], [0.469, 2.32, 10.259], [1.333, 9.26, 6.424], [5.412, 1.902, 7.641], [1.575, 2.071, 15.02], [9.041, 8.372, 5.991], [7.004, 2.423, 14.252], [1.845, 1.586, 6.322], [7.708, 6.546, 10.491], [5.596, 4.886, 7.366], [4.401, 2.829, 11.388], [6.303, 10.062, 9.304], [3.397, 1.702, 5.913], [4.916, 1.446, 12.084], [3.217, 5.222, 8.106], [0.969, 8.95, 7.98], [6.674, 5.241, 5.105], [6.548, 7.606, 23.176], [3.896, 9.528, 19.985], [10.505, 5.867, 23.55], [2.027, 9.327, 15.242], [7.236, 9.38, 17.59], [9.298, 2.381, 19.921], [2.446, 9.363, 23.597], [5.251, 9.355, 23.546], [2.765, 4.108, 21.773], [0.046, 4.119, 21.586], [4.981, 0.5, 18.069], [6.529, 5.597, 18.82], [2.447, 5.858, 23.591], [8.021, 0.609, 21.785], [6.547, 0.606, 23.173], [7.693, 9.36, 23.603], [0.274, 3.919, 19.507], [0.052, 0.61, 21.59], [8.083, 7.947, 13.01], [10.497, 2.371, 23.54], [2.771, 0.608, 21.782], [10.141, 1.153, 17.428], [5.302, 7.6, 21.588], [8.024, 7.613, 21.792], [4.829, 7.813, 19.255], [4.289, 3.929, 17.534], [7.562, 8.713, 15.597], [5.294, 4.105, 21.58], [2.441, 2.362, 23.592], [7.958, 5.408, 13.439], [6.071, 0.733, 19.703], [9.518, 9.294, 20.042], [2.913, 0.748, 19.052], [0.054, 7.624, 21.597], [0.538, 7.139, 16.949], [8.018, 4.114, 21.78], [3.885, 5.857, 22.063], [7.688, 2.36, 23.591], [9.136, 5.863, 22.076], [1.297, 4.112, 23.17], [5.159, 4.145, 19.301], [5.3, 0.602, 21.585], [1.525, 5.276, 18.902], [5.25, 5.851, 23.542], [8.311, 5.769, 18.127], [0.917, 8.84, 12.216], [8.036, 3.989, 14.886], [9.549, 7.825, 15.917], [5.246, 2.358, 23.539], [5.086, 10.202, 15.321], [9.443, 5.785, 19.849], [1.303, 7.613, 23.18], [1.298, 0.612, 23.174], [6.418, 9.157, 19.473], [3.887, 9.359, 22.068], [7.693, 5.856, 23.601], [9.131, 2.363, 22.066], [2.724, 0.545, 17.04], [10.503, 9.371, 23.561], [3.882, 2.359, 22.062], [4.208, 2.212, 19.958], [1.413, 2.152, 19.401], [7.179, 3.529, 16.649], [3.721, 9.126, 16.311], [8.614, 7.871, 17.848], [6.543, 4.107, 23.168], [10.21, 0.535, 19.463], [9.14, 9.363, 22.08], [2.772, 7.611, 21.785], [8.292, 2.266, 17.823], [1.366, 9.971, 19.078], [8.12, 6.006, 16.036], [1.945, 7.279, 13.47], [7.36, 0.802, 16.51], [3.185, 7.88, 18.004], [6.788, 7.961, 11.475], [6.643, 2.64, 19.081], [9.836, 3.348, 14.959], [2.806, 2.755, 11.27], [10.105, 6.854, 14.235], [0.708, 7.677, 19.311], [2.621, 5.658, 16.951], [6.133, 7.129, 14.906], [5.942, 9.563, 12.512], [5.189, 1.95, 16.181], [9.454, 4.035, 17.92], [5.607, 8.133, 17.289], [0.952, 0.426, 15.96], [7.362, 9.12, 10.028], [7.976, 0.465, 18.855], [0.773, 3.475, 12.802], [1.703, 4.753, 14.942], [7.626, 0.16, 14.274]]}, "run_times": ["melt and quench of 2 cells with the learned potential PET-MAD, 64 runs (165 atoms): 2,073 to 5,273 s each on 4 vCPUs (AMD EPYC, Intel Xeon).", "r²SCAN relaxation, 128 runs (165 atoms): 131 to 2,076 s each on 16 vCPUs (AMD EPYC, Intel Xeon).", "HSE06 single point, 4 runs (165 atoms): 405 to 463 s each on 16 vCPUs (AMD EPYC)."]}